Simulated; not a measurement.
{"formula": "Bi2Te2O7", "space_group": "C2/m", "property": "quasiparticle band gap", "method": {"name": "G₀W₀ from r²SCAN, without phonons or spin–orbit coupling, but for the values that name the coupling", "program": "dft", "known_error": "In our tests on nine simple compounds of Tl, Pb or Bi, G₀W₀ from r²SCAN was 0.3 eV too wide on average with spin–orbit coupling."}, "notes": ["For the gap with spin–orbit coupling, each band edge is moved as the coupling moves it in r²SCAN.", "Excitons absorb light below this gap: by some tens of meV in a covalent semiconductor, by up to several tenths of an eV in an oxide, and by 1 to 4 eV where molecular ions or separate groups, such as NO₂⁻ or VO₄³⁻, hold them.", "The DFT code gives the quasiparticle levels, and our own scripts extrapolate them in plane waves and k-points and interpolate them onto a denser mesh of k-points.", "Coordinates of k are in the reciprocal axes of the conventional cell."], "values": {"band_gap_eV": 4.14, "gap_type": "indirect", "valence_top_at": "zone-boundary point k = (0.5, 0.5, −0.5)", "conduction_bottom_at": "Γ", "least_direct_gap_eV": 4.59, "least_direct_gap_at": "Γ", "numerical_error_eV": 0.08, "quasiparticle_weight_at_valence_top": 0.77, "quasiparticle_weight_at_conduction_bottom": 0.82, "gap_between_the_same_states_in_r²SCAN_eV": 2.95, "gap_between_the_same_states_with_bare_exchange_eV": 10.2, "band_gap_with_spin_orbit_eV": 3.91, "least_direct_gap_with_spin_orbit_eV": 4.32}, "structure": {"cell": {"a": 8.161, "b": 7.837, "c": 5.853, "beta": 98.38}, "sites": [["Bi", "4g", 0, 0.277, 0], ["Te", "4i", 0.2463, 0, 0.5756], ["O", "2c", 0, 0, 0.5], ["O", "4i", 0.4999, 0, 0.2273], ["O", "8j", 0.2331, 0.1877, 0.7768]], "relaxed_in": "r²SCAN", "starting_structure": "a calculated one from the Alexandria database"}, "ground_state": {"method": "r²SCAN", "program": "dft", "energy_above_hull_meV_per_atom": 52, "band_gap_eV": 2.95, "band_gap_with_spin_orbit_eV": 2.72, "magnetic_order": "none"}, "notes_on_the_results": {"notes": ["On 32 k-points, with the screening and the empty bands cut off at 100 eV, G₀W₀'s gap is an unconverged 3.76 eV. Extrapolating the mesh, from 16 and 32 points, changes that by 0.00 eV. Extrapolating the basis, by runs with harder PAW files and cutoffs of up to 260 eV on a coarser mesh, and by a remainder that is fitted to higher cutoffs in small cells, changes it by +0.39 eV. The numerical error is about ±0.08 eV, mostly from the basis.", "The remaining notes are on the crystal's structure and ground state.", "The crystal lies 52 meV per atom above another structure of this formula, one from the Materials Project in space group Pbcn."]}, "run_times": {"this_property": ["G₀W₀@r²SCAN quasiparticle energies with their ground state, 5 runs (11 atoms): from 5 s (2 k-points, 473 bands, 100 eV screening cutoff) to 60 s (2 k-points, 1,823 bands, 260 eV screening cutoff) on 4 vCPUs (AMD EPYC), summing to 1.8 min.", "G₀W₀@r²SCAN quasiparticle energies with their ground state (11 atoms, 32 k-points, 473 bands, 100 eV screening cutoff): 12 s on 16 vCPUs (AMD EPYC).", "r²SCAN single point with band energies (11 atoms, 45 k-points, bands at 8 k-points): 11 s on 4 vCPUs (AMD EPYC).", "r²SCAN+SOC single point with band energies (11 atoms, 45 k-points, with a search for the band edges over many further k-points): 12 s on 16 vCPUs (AMD EPYC).", "Together these used 14 vCPU-minutes."]}}